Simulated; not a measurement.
{"formula": "SrWO4", "space_group": "I4_1/a", "property": "point defect", "of": {"defect": "interstitial H"}, "method": {"name": "DD-RSH-CAM supercell at one k-point, with the atoms held where r²SCAN left them after a search in PBEsol, and corrected for its size", "program": "VASP 6.6.1, with our DFT code for the band gap and the permittivities, and pydefect 0.10.1 for the correction", "known_error": "Hydrogen's levels were 0.13 eV from measured ones on average in eight semiconductors, though in wide gaps it came out deep where a shallow state is also seen."}, "notes": ["Charges from +1 to −1 were calculated, in a supercell of 60 atoms whose images lie 10.5 Å apart. There, at one k-point, VASP relaxed ten defect structures with PBEsol, and then, with r²SCAN, the best at each charge that the defect held. A relaxation stops, often at its first step in the second functional, once it is predicted to gain under 4 meV more in the first or 8 meV in the second, and that gain is counted. One that runs out of steps may have up to 50 meV left. The size correction (after Kumagai and Oba) uses a static permittivity of 7.6 to 9.2 by axis.", "Only a few of its possible places were calculated, so a lower one may have been missed. Only the nearest neighbours are listed, so longer bonds may be left out.", "The remaining notes are on the crystal's structure and ground state.", "In a wide-gap oxide of Ti, V, Nb, Ta, Mo or W, the gap in r²SCAN is typically 0 to 15% below the measured edge of absorption, by our tests."], "caution": "Some of these results are doubtful; see the notes after them.", "values": {"host_band_gap_eV": 7.92, "stable_charges": [1, 0, -1], "transition_levels": [{"charges": "+1/0", "above_valence_band_eV": 5.12, "below_conduction_band_eV": 2.8}, {"charges": "0/-1", "above_valence_band_eV": 6.0, "below_conduction_band_eV": 1.92}]}, "structure": {"origin_choice": 2, "cell": {"a": 5.431, "c": 11.936}, "sites": [["Sr", "4a", 0, 0.25, 0.125], ["W", "4b", 0, 0.25, 0.625], ["O", "16f", 0.1411, 0.015, 0.7076]], "relaxed_in": "r²SCAN", "starting_structure": "a calculated one from the Materials Project"}, "ground_state": {"method": "r²SCAN", "program": "our DFT code", "energy_above_hull_meV_per_atom": 0, "magnetic_order": "none"}, "notes_on_the_results": {"notes": ["VASP then ran DD-RSH-CAM on three of the defect's structures and on the perfect cell, with the atoms held. Those are the states that were stable in r²SCAN or might become so, and the hybrid hasn't tested any other charge. The valence-band top is the perfect cell's highest level, moved by r²SCAN's step from its k-point to the true top, and the gap of 7.9 eV is DD-RSH-CAM's by our DFT code. These values leave out spin–orbit coupling, which narrows the ground state's gap by 0.05 eV. DD-RSH-CAM's share of exact exchange falls from 100% at short range to 30% at long range, which is the inverse of the crystal's electronic permittivity, and is half way between at 0.3 Å. Where a band edge is made of d levels whose shell isn't full, DD-RSH-CAM's gap can be far too wide: by 1 to 3 eV in the monoxides from MnO to NiO (Liu et al., 2020, J. Phys.: Condens. Matter 32, 015502). In our tests it is 0.7 eV too wide in TiO₂, whose shell is empty, and in LiCoO₂, whose cobalt has no moment, it is 6.5 eV where HSE06 gives 4.2.", "As the Fermi level rises through the gap, the defect's charge goes from +1 to 0, then −1. (+1/0) lies 5.12 eV above the valence-band top and 2.80 eV below the conduction-band bottom. (0/−1) lies 6.00 eV above the valence-band top and 1.92 eV below the conduction-band bottom.", "Counting from the valence-band top, the study from r²SCAN's energies, in HSE06's gap of 6.0 eV, has (+1/−1) at 4.20 eV. That puts (+1/−1) 1.84 eV below HSE06's conduction-band bottom.", "At a charge of +1, it has 1 O at 1.03 Å. At a charge of 0, with one unpaired electron and 86% of the atoms' spin on one W, it has 1 O at 0.99 Å. At a charge of −1, it has 1 W at 1.74 Å.", "At a charge of +1, DD-RSH-CAM leaves a force of 1.0 eV/Å, net of any in the perfect cell, on an atom, so that state might gain up to some tenths of an eV by relaxing."]}, "run_times": {"this_property": ["Our DFT code, r²SCAN DFPT permittivity and Born charges with their ground state (12 atoms, 75 k-points): 42 s on 16 vCPUs (Intel Xeon).", "Our DFT code, RPA@r²SCAN dielectric matrix at one q-point with its ground state (12 atoms, 4 k-points, 734 empty bands, 150 eV screening cutoff): 16 s on 16 vCPUs (AMD EPYC).", "Our DFT code, DD-RSH-CAM single point (12 atoms, 32 k-points): 24 s on 16 vCPUs (Intel Xeon).", "Our DFT code, DD-RSH-CAM's screened stand-in single point with band energies (12 atoms, 32 k-points, bands at 1 k-point): 44 s on 16 vCPUs (Intel Xeon).", "Our DFT code, r²SCAN single point (12 atoms, 75 k-points): 4 s on 4 vCPUs (AMD EPYC).", "Our DFT code, HSE06 single point with band energies (12 atoms, 32 k-points, bands at 1 k-point): 25 s on 16 vCPUs (AMD EPYC).", "Our DFT code, r²SCAN single point with band energies (12 atoms, 128 k-points, bands at 4 k-points): 10 s on 4 vCPUs (Intel Xeon).", "Our DFT code, r²SCAN DFPT Γ-point phonons, permittivity and Born charges with their ground state (12 atoms, 75 k-points): 3.2 min on 16 vCPUs (AMD EPYC).", "pydefect, finite-size charge corrections, 12 runs: 2 to 4 s each on 4 vCPUs (AMD EPYC), summing to 29 s.", "Its runs, timed or not, include those on the perfect crystal, and the semilocal search for the defect's structures."]}}